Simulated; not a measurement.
{"formula": "RbErZnTe3", "space_group": "Cmcm", "property": "electronic permittivity and Born charges", "method": {"name": "HSE06 perturbation theory, with the ions held, on the structure from r²SCAN+rVV10", "program": "our DFT code", "known_error": "In our tests of HSE06 on 19 crystals without moments, the electronic permittivity was typically 2% from the measured one, and at worst 35% too low, but no tested crystal had 4f in the core."}, "notes": ["The structure's stability wasn't tested in HSE06.", "The values leave out spin–orbit coupling.", "The remaining notes are on the crystal's structure and ground state.", "Er is calculated as trivalent, with its 4f electrons held in the core, so their moment and levels are left out. Its PAW file is pslibrary's, regenerated with an added f projector that was set by agreement with VASP.", "The gap in r²SCAN+rVV10 is typically 20 to 30% too narrow, by our tests.", "With spin–orbit coupling a gap in r²SCAN+rVV10 is usually too narrow, so it needn't be nearer the real one than the gap without.", "The ground state's values with spin–orbit coupling are our DFT code's without it, plus the changes that VASP finds in r²SCAN, since our DFT code can't add it with our PAW files that hold 4f electrons in the core."], "caution": "Some of these results are doubtful; see the notes after them.", "structure": {"cell": {"a": 4.347, "b": 15.965, "c": 11.511}, "sites": [["Rb", "4c", 0, 0.2521, 0.25], ["Er", "4a", 0, 0, 0], ["Zn", "4c", 0, 0.5389, 0.25], ["Te", "4c", 0, 0.9358, 0.25], ["Te", "8f", 0, 0.3725, 0.5575]], "relaxed_in": "r²SCAN+rVV10", "starting_structure": "a calculated one from the Open Quantum Materials Database"}, "values": {"electronic_permittivity": null, "refractive_index": null, "principal_refractive_indices": null, "birefringence": null, "reflectance_below_the_gap": null, "electronic_polarisability_Å3_per_formula_unit": null, "electronic_permittivity_tensor": null, "born_charges_e": null}, "ground_state": {"method": "r²SCAN+rVV10", "program": "our DFT code", "energy_above_hull_meV_per_atom": 0, "magnetic_order_without_4f_moments": "none"}, "notes_on_the_results": {"notes": ["The numbers that follow are only as calculated, and are too unsure to count as results. The response to a field didn't converge with the k-points of our usual mesh, and a run on a finer one gave no result.", "Electronic permittivity ε∞, with the ions held: 6.22 along a, 4.61 along b and 6.32 along c, with a mean of 5.72. Well below the gap and above the vibrations, the mean gives a refractive index of 2.391, and the birefringence is 0.367.", "Born charges in e, as means over directions: Rb +1.40 (principal values +1.11, +1.28 and +1.81), Er +3.48 (principal values +1.61, +4.36 and +4.47), Zn +1.55 (principal values +0.76, +1.93 and +1.97), Te1 −2.21 (principal values −3.14, −2.31 and −1.19), Te2 −2.11 (principal values −2.56, −2.25 and −1.52).", "The remaining notes are on the crystal's structure and ground state.", "The ground state's band edges weren't searched for again with spin–orbit coupling, so its gap with that may be too wide."]}, "run_times": {"this_property": ["Our DFT code, HSE06 single point (12 atoms, 12 k-points): 37 s on 16 vCPUs (AMD EPYC).", "Our DFT code, HSE06 DFPT permittivity and Born charges with their ground state (12 atoms, 12 k-points): 16 min on 16 vCPUs (AMD EPYC).", "Our DFT code, r²SCAN DFPT permittivity and Born charges with their ground state (12 atoms, 12 k-points): 5.3 min on 4 vCPUs (AMD EPYC).", "Our DFT code, r²SCAN DFPT permittivity and Born charges with their ground state (12 atoms, 48 k-points, 768-point k-mesh for the field's response in a reduced basis): 7.3 min on 16 vCPUs (AMD EPYC).", "Our DFT code, HSE06 DFPT permittivity and Born charges with their ground state, unfinished (12 atoms, 81 k-points): 10 h on 32 vCPUs (AMD EPYC).", "Together these used 327 vCPU-hours."]}}